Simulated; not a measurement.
{"material": "amorphous B₄₅Si₃₂N₂₃ at 2.459 g/cm³", "nominal_atomic_percent": {"B": 45.0, "N": 23.0, "Si": 32.0}, "how_its_cells_were_made": "Learned potentials (NEPs) cooled 6 melts of about 100 atoms (starting temperature 3000 to 3400 K) at 6.6 to 29 K/ps, at the stated density. Of several coolings of each, the amorphous one of lowest energy was annealed by the learned potential PET-MAD. The amorphous ones were 6 from NEP89. VASP, in r²SCAN+rVV10 without spin, then relaxed each glass's atoms at 0 K. Springs hindered gas molecules from forming while it was hot. The density is an input. So fast a quench leaves far more dangling bonds than a real film has, and the composition may really crystallise or unmix.", "caution": "Some of these results are doubtful; see the notes after them.", "cells": 6, "density": {"method": "It's an input.", "g_per_cm3": 2.46}, "pressure": {"method": "The static pressure at that density, in r²SCAN+rVV10 by our DFT code.", "known_error": "It was within 1.5 GPa of VASP's in 19 films. It depends on the quench, and isn't a prediction of a deposited film's stress.", "gpa": -0.1}, "thermal_conductivity": {"method": "Calculated by the harmonic theory of Allen and Feldman, in r²SCAN+rVV10 without spin, by our plane-wave PAW DFT code. That relaxed each cell's atoms again at its volume, to 0.003 eV/Å, and found its force constants by perturbation theory, at 500 eV and the k-point (¼, ¼, ¼). They were interpolated to 4×4×4 wavevectors. The long-ranged forces of the Born charges are left out in every cell, and the levels there are smeared by 0.05 eV. A mode's diffusivity sums its couplings to the others by the heat flux, and we gave that sum's delta function a Gaussian's standard deviation of 1.7 meV, which is four spacings of the lower half of the modes. The modes have Bose–Einstein statistics, and the structure is frozen at every temperature. Anharmonicity, the long free paths of sound waves, any electrons' heat and a film's interfaces are left out.", "known_error": "It failed its check, and can read far too low. For 17 films of silicon nitride, silicon and carbon at room temperature, it gave a median 0.7 of the measured value, and 0.4 to 1.0 for eight in ten. It told them apart no better than one constant does. Hydrogenated silicon came out at a third of the measured value, and a bulk diamond-like carbon at under a tenth. Three carbon films read 0.8 to 1.5 at room temperature, and 0.4 to 0.9 at 100 K.", "numerical_tests": "In tests on ten networks' cells, more k-points moved the value at 300 K by 1% or less, and the Born charges' forces by up to 3%. Twice the atoms raised silicon's by 11%. VASP's force constants, with our own sum, agreed within about 1% in one cell.", "cautions": ["Some of these results are doubtful; see the notes after them."], "at_300_k_w_per_m_k": 0.978, "its_standard_error_over_the_cells": 0.01, "by_cell_at_300_k_w_per_m_k": {"1": 1.03, "2": 0.987, "3": 0.946, "4": 0.944, "5": 1.01, "6": 0.955}, "thermal_diffusivity_at_300_k_mm2_per_s": 0.473, "by_temperature_w_per_m_k": {"100 K": 0.412, "150 K": 0.625, "200 K": 0.783, "250 K": 0.896, "300 K": 0.978, "400 K": 1.08, "500 K": 1.15, "600 K": 1.19}, "notes_on_the_results": {"cautions": ["In every cell, halving or doubling the Gaussian changes the value at 100 K by 11 to 16%.", "Cell 1: Its response to a field was very uneven, or off by over 10% by the program's estimate, so it was run again without the field.", "Cell 5: Its response to a field was very uneven, or off by over 10% by the program's estimate, so it was run again without the field."]}}, "minimum_thermal_conductivity": {"method": "Cahill and Pohl's formula, for comparison, with the speeds of sound from Voigt's averages of VASP's r²SCAN+rVV10 elastic constants. For those a learned potential proposed how the ions follow a strain.", "known_error": "For 17 films, the value at 300 K was a median 0.75 of the measured one, and 0.55 to 1.5 for eight in ten. It told them apart no better than one constant does.", "longitudinal_and_transverse_speeds_km_per_s": [9.53, 5.56], "at_300_k_w_per_m_k": 1.5, "at_high_temperature_w_per_m_k": 2.3}, "thermodynamics": {"method": "Our harmonic sums over the same r²SCAN+rVV10 modes of our DFT code, at constant volume.", "known_error": "They weren't checked against measurements. They leave out anharmonicity, expansion, the glass transition and the configurational entropy.", "heat_capacity_j_per_g_k": {"100 K": 0.229, "150 K": 0.412, "200 K": 0.579, "250 K": 0.722, "300 K": 0.841, "400 K": 1.02, "500 K": 1.14, "600 K": 1.22}, "vibrational_entropy_at_300_k_j_per_k_and_mole_of_atoms": 11.4, "zero_point_energy_mev_per_atom": 108.0}, "vibrations": {"method": "Our sums over the same harmonic r²SCAN+rVV10 modes and Allen–Feldman diffusivities of our DFT code, with the cells pooled. A participation ratio is 1 where all atoms share a mode's energy equally.", "known_error": "They weren't checked against measurements. In four cells of various glasses, VASP's wavenumbers agreed within about 5 cm⁻¹ (root mean square). So small a cell describes the lowest band poorly, and overstates a localised mode's participation ratio.", "columns": ["per cent of the modes", "their mean diffusivity in mm²/s", "per cent of the conductivity at 300 K", "their mean participation ratio at Γ"], "by_wavenumber_per_cm": {"0 to 100": [1.5, 1.874, 10.2, 0.26], "100 to 200": [9.7, 0.717, 24.5, 0.29], "200 to 300": [11.9, 0.589, 22.8, 0.38], "300 to 400": [12.3, 0.483, 17.4, 0.41], "400 to 500": [12.2, 0.379, 11.8, 0.39], "500 to 600": [10.6, 0.271, 6.1, 0.32], "600 to 700": [9.5, 0.219, 3.6, 0.27], "700 to 800": [7.6, 0.164, 1.7, 0.22], "800 to 900": [6.4, 0.126, 0.9, 0.16], "900 to 1000": [5.6, 0.107, 0.5, 0.13], "1000 to 1100": [4.3, 0.087, 0.2, 0.1], "1100 to 1200": [2.9, 0.069, 0.1, 0.09], "1200 to 1300": [2.7, 0.119, 0.1, 0.1], "1300 to 1400": [1.9, 0.092, 0.0, 0.08], "1400 to 1500": [0.6, 0.082, 0.0, 0.08], "1500 to 1600": [0.2, 0.029, 0.0, 0.05], "1700 to 1800": [0.1, 0.0, 0.0, 0.02]}}, "notes_on_the_results": {"caution": ["Some or all of this glass's cells have partly unmixed, into domains about as wide as a cell. So the values can depend on the cell's size, and needn't be a uniform glass's."]}, "run_times": ["r²SCAN+rVV10 relaxation, perturbation theory with a field and Allen–Feldman sums in our DFT code, 2 runs (100 atoms): 542 to 606 s each on 16 vCPUs (AMD EPYC).", "r²SCAN+rVV10 relaxation, perturbation theory and Allen–Feldman sums in our DFT code, 6 runs (100 atoms): 357 to 533 s each on 16 vCPUs (AMD EPYC)."]}